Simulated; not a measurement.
{"formula": "Cu2HgGeTe3S", "space_group": "Cm", "property": "Seebeck coefficient against doping and temperature", "of": {"carriers": "holes"}, "method": {"name": "Boltzmann equation at a constant relaxation time, on r²SCAN's bands with spin–orbit coupling and without rVV10", "program": "The DFT code and BoltzTraP2 26.3.1", "known_error": "In our tests on six undoped semimetals at 300 K, it had the wrong sign in four, and missed the measured coefficients by 9 to 177 μV/K. In later tests with the DFT code on ScAs and WSi₂, whose bands overlap by over 1 eV, it had the right signs, and missed their small coefficients by up to 7 μV/K. Our only test on a doped crystal whose bands overlap by over 0.1 eV in r²SCAN was Cu₃SbSe₄, which is really a semiconductor, and there it missed measured coefficients by up to 340 μV/K."}, "notes": ["BoltzTraP2 interpolated the bands from 727 k-points that symmetry leaves distinct, and misses further points near the edges by about 3 meV.", "Each mass is that of one parabolic band with as many holes and the same conductivity or Seebeck coefficient. Those are of the holes alone, and count the undoped crystal's own among them.", "The values without an axis are for grains of all orientations side by side. In so low a symmetry the axes are the conductivity's principal ones, which are found anew at each doping and temperature.", "While one sign of carrier conducts, the coefficient depends on how the relaxation time changes with energy, and not on its length. The second set of values has scattering in proportion to the density of states, which in doped crystals missed measurements by more, nearly always falling short, and sometimes had the wrong sign. Among undoped semimetals it had the measured sign in CoSi, NbP, NbAs, TaAs and ScAs, but on r²SCAN's bands not in Fe₂VAl.", "Doping only moves the Fermi level in the static crystal's bands, which is crude at 10²¹ per cm³. Phonon drag and polarons are left out, and whether the crystal can be so doped or so heated isn't calculated.", "The remaining notes are on the crystal's structure and ground state.", "r²SCAN+rVV10 puts Cu's and Ag's filled d levels too high, so such a compound's gap is typically 0.6 to 1.1 eV too narrow, and can close."], "caution": "Some of these results are doubtful; see the notes after them.", "structure": {"cell": {"a": 8.453, "b": 8.495, "c": 7.092, "beta": 125.67}, "sites": [["Cu", "4b", 0, 0.2237, 0], ["Hg", "2a", 0.4859, 0, 0.4676], ["Ge", "2a", 0.0084, 0, 0.462], ["Te", "2a", 0.6251, 0, 0.1884], ["Te", "4b", 0.1319, 0.2347, 0.7537], ["S", "2a", 0.0987, 0, 0.2137]], "relaxed_in": "r²SCAN+rVV10", "starting_structure": "a calculated one from the Open Quantum Materials Database"}, "values": {"net_doping_per_cm3": [1e+18, 1e+19, 1e+20, 1e+21], "seebeck_coefficient_microvolt_per_K": {"300 K": [8, 17, 56, 44], "600 K": [-6, 6, 84, 84], "900 K": [-21, -11, 72, 116]}, "seebeck_coefficient_with_scattering_by_density_of_states_microvolt_per_K": {"300 K": [-62, -61, -18, 0], "600 K": [-66, -69, -62, 4], "900 K": [-60, -62, -71, -6]}, "seebeck_coefficient_by_axis_microvolt_per_K": {"best conducting": {"300 K": [42, 52, 65, 33], "600 K": [30, 47, 103, 67], "900 K": [9, 22, 101, 97]}, "second": {"300 K": [-15, -9, 35, 54], "600 K": [-30, -21, 59, 99], "900 K": [-40, -32, 50, 130]}, "third": {"300 K": [-19, -12, 54, 52], "600 K": [-33, -25, 69, 97], "900 K": [-40, -34, 46, 130]}}, "conductivity_over_relaxation_time_1e18_per_ohm_m_s": {"300 K": [4.2, 4.3, 6.4, 37], "600 K": [5.7, 5.6, 7.2, 36], "900 K": [8.2, 8.1, 8.8, 34]}, "conductivity_over_relaxation_time_by_axis_1e18_per_ohm_m_s": {"best conducting": {"300 K": [5.2, 5.6, 11, 52], "600 K": [6.9, 7.1, 11, 49], "900 K": [9.8, 9.9, 12, 46]}, "second": {"300 K": [4.4, 4.3, 4.8, 32], "600 K": [5.7, 5.6, 5.9, 32], "900 K": [8.1, 8.0, 7.9, 30]}, "third": {"300 K": [3.0, 2.9, 3.6, 27], "600 K": [4.4, 4.3, 4.6, 27], "900 K": [6.7, 6.6, 6.4, 26]}}, "undoped_seebeck_coefficient_microvolt_per_K": {"300 K": 7, "600 K": -8, "900 K": -22}, "undoped_seebeck_coefficient_with_scattering_by_density_of_states_microvolt_per_K": {"300 K": -62, "600 K": -65, "900 K": -59}, "undoped_seebeck_coefficient_by_axis_microvolt_per_K": {"best conducting": {"300 K": 40, "600 K": 28, "900 K": 7}, "second": {"300 K": -15, "600 K": -31, "900 K": -41}, "third": {"300 K": -19, "600 K": -33, "900 K": -41}}, "undoped_conductivity_over_relaxation_time_1e18_per_ohm_m_s": {"300 K": 4.2, "600 K": 5.7, "900 K": 8.2}, "undoped_conductivity_over_relaxation_time_by_axis_1e18_per_ohm_m_s": {"best conducting": {"300 K": 5.1, "600 K": 6.9, "900 K": 9.8}, "second": {"300 K": 4.4, "600 K": 5.8, "900 K": 8.1}, "third": {"300 K": 3.0, "600 K": 4.4, "900 K": 6.7}}, "undoped_carriers_of_each_sign_per_cm3": {"300 K": 1.9e+19, "600 K": 3.1e+19, "900 K": 5.3e+19}, "fermi_level_below_the_valence_band_top_eV": {"300 K": [0.06, 0.07, 0.15, 0.39], "600 K": [0.04, 0.05, 0.13, 0.37], "900 K": [0.01, 0.02, 0.09, 0.34]}, "conductivity_mass_in_electron_masses": {"300 K": [0.38, 0.4, 0.53, 0.76], "600 K": [0.5, 0.51, 0.58, 0.79], "900 K": [0.61, 0.61, 0.65, 0.84]}, "seebeck_mass_in_electron_masses": {"300 K": [0.43, 0.46, 0.66, 1.5], "600 K": [0.63, 0.65, 0.78, 1.5], "900 K": [0.87, 0.88, 0.97, 1.5]}, "highest_power_factor_over_relaxation_time_1e10_W_per_m_K2_s": {"300 K": 7.0, "600 K": 25, "900 K": 45}, "doping_at_that_power_factor_per_cm3": {"300 K": 1e+21, "600 K": 1e+21, "900 K": 1e+21}, "seebeck_coefficient_at_that_power_factor_microvolt_per_K": {"300 K": 44, "600 K": 84, "900 K": 116}, "with_a_coefficient_of_at_least_100_microvolt_per_K": {"highest_power_factor_over_relaxation_time_1e10_W_per_m_K2_s": {"600 K": 19}, "doping_at_that_power_factor_per_cm3": {"600 K": 5e+20}, "seebeck_coefficient_at_that_power_factor_microvolt_per_K": {"600 K": 100}}, "overlap_of_these_bands_eV": 0.21}, "ground_state": {"method": "r²SCAN+rVV10", "program": "dft", "energy_above_hull_meV_per_atom": 36, "magnetic_order": "none"}, "notes_on_the_results": {"notes": ["The undoped crystal's own electrons and holes change the coefficient by 10 μV/K or more up to 10²⁰ per cm³ at 300 K, up to 10²⁰ at 600 K and up to 10²⁰ at 900 K, and the second set's often at heavier doping and lower temperature too. Those values, of which some even have their sign reversed, hang on the overlap, and on giving electrons and holes the same relaxation time. r²SCAN can close a real gap. HSE06 gives these bands a gap of 0.27 eV.", "The bands have an overlap of 0.21 eV, against an overlap of 0.13 eV without spin–orbit coupling. A narrow gap or an overlap can change much with the method, and these results with it.", "Within 0.3 eV of their top, the valence bands have maxima at a point near k = (0.01, 0.04, −0.01) (one valley, in one spin–orbit branch). Here k is in the reciprocal axes of the conventional cell. Valleys with a barrier of under 15 meV between them count as one. Where the coupling parts the spins, a valley that is named for a point may lie beside it.", "If the real crystal has a gap, even HSE06 may leave it too narrow or closed, since the structure was relaxed without one, which can move the bonds that set it.", "The undoped values hang on the overlap, and the coefficient above all on the assumption that electrons and holes have the same relaxation time. At 300 K the two sets disagree even in its sign, so the bands alone don't settle it.", "The highest power factor is sought among the dopings of 10¹⁷ to 10²¹ per cm³ that give the coefficient the carriers' own sign, and leave the Fermi level within 0.5 eV of the overlap. At 300, 600 and 900 K it is still rising at one of those limits. At 300 and 600 K its coefficient is under 100 μV/K in size, so the carriers' own conduction of heat would leave a poor thermoelectric."]}, "run_times": {"this_property": ["r²SCAN single point, 2 runs (8 atoms): 11 s (48 k-points) and 28 s (420 k-points) on 4 vCPUs.", "r²SCAN single point with band energies, 3 runs (8 atoms, 245 k-points): from 20 s (bands at 15 k-points) to 2.5 min (bands at 294 k-points) on 4 vCPUs, summing to 3.5 min.", "r²SCAN+SOC single point with band energies, 4 runs (8 atoms, 245 k-points): from 45 s (bands at 63 k-points) to 97 s (bands at 265 k-points) on 16 vCPUs (AMD EPYC), summing to 5.2 min.", "BoltzTraP2, band interpolation and Boltzmann transport (8 atoms, 12 bands, 727 irreducible k-points): 31 s on 4 vCPUs (AMD EPYC).", "BoltzTraP2, band interpolation and search for valleys (8 atoms, 12 bands, 727 irreducible k-points): 29 s on 4 vCPUs (AMD EPYC).", "Together these used 1.7 vCPU-hours."]}}